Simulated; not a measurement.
{"fragment": "SiH(CH3)3", "formula": "SiC3H10", "covered_by": "O*, 10 in the cell, or 9.8 a nm²", "face": "Ru(0001)", "about": "Part of a network of reactions for the thermal atomic layer deposition of Ru on itself. The slab was cut from the crystal at rev-vdW-DF2's lattice (a = 2.711, c = 4.276 Å), and is 6.4 Å thick, with its lowest 50% of atoms held. In rev-vdW-DF2's tests of this slab with Cl, CO and an adatom, a finer k-mesh than the energies' moved an energy of adsorption by up to 0.01 eV (0.5%), a wider cell (where the site was the same) by 0.01 eV (0.6%), and more held layers by 0.07 eV (3.3%), where the percentages are of those energies' mean size.", "method": "Plane-wave PAW DFT in our DFT code. rev-vdW-DF2 made the structures and vibrations, from starts that learned potentials proposed, and r²SCAN+rVV10, optB88-vdW and RPBE are single points on those structures. optB88-vdW is close kin to rev-vdW-DF2, so their agreement shows little. RPBE has no dispersion, so it binds large fragments too weakly, to the slab and to each other. A star marks what is adsorbed. Energies are electronic, with no zero-point energy unless they say so. PET-MAD ran with D3 dispersion. The slab is Ru64, with its lowest 32 atoms held, in a cell of 1.02 nm² by 25 Å, with a dipole correction. Its k-mesh is 2×2 shifted for structures and 3×3 shifted for energies, which are extrapolated from a Gaussian smearing of 0.2 eV. Each energy had a search for lower electronic states. rev-vdW-DF2's also tested for a magnet, and the other methods have spin only where it found one. In a bond or a structure the slab's atoms are marked (s) and the layer's (l), and z is from the slab's highest atom under the layer alone. Atoms count as bonded within 1.22 times the sum of their covalent radii plus 0.1 Å, and hollows of different stacking aren't told apart. Wavenumbers are with the slab held still, so by the reduced mass the stretch of a bond to one of its atoms is too low, by up to about half where that atom is much the lighter. The layer is held still too, so the stretch of a heavy atom's bond to one of its light atoms can be several times too low. The layer's copies are spectators, and whatever the equation names is added to them. Every structure has that same count, which stay whole on the slab but are arranged anew, and its energy is taken against the layer alone, as its own search arranged it, which needn't be the lowest way. What is added can squeeze the spectators into the rest of a small cell, which can cost more than on a wide face at this coverage. Only a metal atom that is added, bare or in a complex, may bond to spectators, and not if one of its ligands is their like. Any other bond to one counts as another species, and so as another step. Whether such a layer would form, or last at a process's temperature, isn't tested here.", "the_layer_alone_in_rev-vdW-DF2": {"copies_by_their_bonds": {"O to 3 Ru": 10}}, "known_errors": ["Against 9 binding energies of H, O and small molecules on Ru, Rh and Ir, derived from measurements, the mean absolute error was 0.33 eV (29% of the mean size) in rev-vdW-DF2, 0.49 (43%) in r²SCAN+rVV10, 0.33 (29%) in optB88-vdW and 0.29 (25%) in RPBE. In rev-vdW-DF2, all of them were too strong. RPBE's error is mostly that of NH₃ and two alkanes, which it binds too weakly or not at all. In rev-vdW-DF2, 7 differences between them of over 0.2 eV (0.61 on average) were 25% off, and 100% had the right sign. So rev-vdW-DF2 missed our pass mark (0.2 eV and 25%, with differences under 50% off and 85% right in sign). Trends between faces are barely tested. No measured case had a halogen, a precursor or a large ligand, or was on Mo or a compound.", "That check is of clean faces. Among spectators only two values were checked, water's binding among O on Ru and CO's barrier to burning among O on Rh (with 0.44 of a layer, against the measured 0.5), and the mean absolute error was 0.18 eV (20% of the mean size) in rev-vdW-DF2, 0.33 (37%) in r²SCAN+rVV10, 0.18 (21%) in optB88-vdW and 0.27 (30%) in RPBE. These are too few for a pass.", "A lower arrangement may exist. A fragment that is no step's reactant has seldom had such a start.", "Of 161 random states and tops on covered faces, a search twice as long from another seed found one lower by over 0.1 eV for 29 (18%), by 1.12 eV at most, and only a higher one for 25. It found one for 1 of the 2 that had none.", "In 14 random cases with no spin in the narrower cells, VASP's r²SCAN+rVV10 gave the saddles' heights over their two ends within 0.008 eV of this program's on average (1.0% of their mean size), and 0.04 eV at worst."], "search": "The learned potential PET-MAD relaxed 56 starts, and then 32 changes to the lowest. The starts brought the free molecule down onto the layer or into a hole in it, or took its poses from the clean face, so a lower form may lie behind a barrier. Another learned potential relaxed the lowest again. DFT relaxed 5 of the proposed structures. The given state is from one that was taken from the path of a step.", "reaction": "SiH(CH3)3(g) → SiH(CH3)3*", "its_energy_eV": {"covered": {"rev-vdW-DF2": -1.37, "r²SCAN+rVV10": -1.5, "optB88-vdW": -1.46, "RPBE": -0.27, "range": "1.23 eV, 107% of their mean size (0.13 eV without RPBE)", "signs": "agree"}}, "in_rev-vdW-DF2": {"bonded": "H to 1 Ru", "bonds_to_the_slab_Å": {"H6–Ru(s)": [1.75]}, "own_bonds_Å": {"C1–Si5": 1.86, "Si5–H6": 1.59, "Si5–C7": 1.86, "Si5–C11": 1.86}, "bader_charge_e": 0.27, "bader_charges_e": {"C1": -0.76, "Si5": 2.72, "C7": -0.76, "C11": -0.76}, "work_function_eV": {"the_layer_alone": 6.38, "with_it": 5.21}, "wavenumbers_cm-1": "32 50 55 109 114 137 177 189 192 202 204 269 444 448 604 674 696 697 753 754 828 851 852 1238 1239 1250 1387 1396 1396 1403 1403 1417 2038 2935 2937 2938 3011 3011 3012 3035 3035 3037", "to_the_nearest_spectators_Å": ["H14–O(l) 2.65", "H13–O(l) 2.65", "H3–O(l) 2.68"], "structure_Å": "C1 0.00 0.00 3.69; H2 0.00 -0.08 4.79; H3 -0.90 -0.51 3.31; H4 0.89 -0.52 3.30; Si5 0.01 1.80 3.22; H6 0.06 1.78 1.63; C7 1.57 2.71 3.69; H8 1.64 2.75 4.79; H9 1.58 3.74 3.30; H10 2.47 2.19 3.30; C11 -1.55 2.71 3.65; H12 -1.64 2.76 4.75; H13 -2.44 2.20 3.26; H14 -1.54 3.74 3.26; Ru(s) 0.01 1.80 -0.11; O(l) -2.69 4.92 1.19; O(l) -4.04 2.58 1.19; O(l) -1.34 -2.10 1.19"}, "notes": ["So that value says nothing of the layer's effect, and isn't given."], "run_times": ["a search for a fragment's layers with the learned potential PET-MAD (82 atoms): 707 s on 16 vCPUs (AMD EPYC).", "anneals by molecular dynamics, and relaxations with a learned potential, and not DFT (74 atoms): 107 s on one shared H100.", "relaxations with a learned potential, and not DFT, 2 runs (74 to 88 atoms): 1 to 2 s each on one shared H100.", "rev-vdW-DF2 relaxation of a slab in our DFT code, 9 runs (74 to 88 atoms): 36 to 148 s each on 16 vCPUs (AMD EPYC, Intel Xeon).", "rev-vdW-DF2 single point on a slab in our DFT code, with a search for lower electronic states, 4 runs (74 to 88 atoms): 19 to 295 s each on 16 vCPUs (AMD EPYC).", "a search for a fragment's poses with the learned potential PET-MAD (78 atoms): 871 s on 16 vCPUs (Intel Xeon).", "a search for a fragment's poses among spectators with the learned potential PET-MAD (88 atoms): 335 s on 16 vCPUs (Intel Xeon).", "r²SCAN+rVV10 single point on a slab in our DFT code, with a search for lower electronic states, 2 runs (74 to 88 atoms): 116 to 508 s each on 16 vCPUs (AMD EPYC, Intel Xeon).", "optB88-vdW single point on a slab in our DFT code, with a search for lower electronic states, 2 runs (74 to 88 atoms): 38 to 61 s each on 16 vCPUs (AMD EPYC).", "RPBE single point on a slab in our DFT code, with a search for lower electronic states, 2 runs (74 to 88 atoms): 33 to 57 s each on 16 vCPUs (AMD EPYC).", "rev-vdW-DF2 force constants of an adsorbate by finite differences in our DFT code, 3 runs (88 atoms): 384 to 685 s each on 16 vCPUs (AMD EPYC)."]}